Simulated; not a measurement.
{"formula": "Cs3La2NpTe6", "space_group": "C2/m", "property": "refractive index and optical absorption", "method": {"name": "r²SCAN+rVV10 by independent particles, moved to HSE06's gap, without excitons, local fields, phonons or spin–orbit coupling", "program": "dft", "known_error": "We have no test on magnets, and in our tests on 54 other crystals with direct gaps over 1.2 eV, it missed the refractive index measured below the gap by 3% on average."}, "notes": ["Spin–orbit coupling, which is left out, splits a partly filled f shell, and may change the gap and this spectrum markedly.", "The onsets share the error of HSE06's gap. We have no test on such magnets, and in our tests on four magnetic dioxides of actinides HSE06 missed the measured gap by 0.3 eV on average.", "Coordinates of k are in the reciprocal axes of the conventional cell.", "The remaining notes are on the crystal's structure and ground state.", "A partly filled 5f shell has several states in r²SCAN, and a calculation can end in one that is up to 0.1 eV per atom above the lowest, with another gap and another ranking of the magnetic orders.", "The ground state's moments on neptunium are the spins alone, without the orbital moments that spin–orbit coupling brings. The real moments on neptunium, and their order, may be quite different, or they may vanish.", "Spin–orbit coupling, which is left out, splits the 5f bands of neptunium, and may change the band gap markedly.", "With moments on an open 5f shell, the gap in r²SCAN+rVV10 was typically one to two thirds of HSE06's in our tests, both without spin–orbit coupling, which may narrow them.", "r²SCAN+rVV10 can choose the wrong magnetic order, or give one to a crystal that really has none."], "caution": "The crystal's structure or ground state is in some doubt; see the notes after the results.", "values": {"refractive_index_at_long_wavelengths": 2.36, "electronic_permittivity": 5.58, "refractive_index_at_589_nm": 2.61, "refractive_index_at_589_nm_by_polarisation": {"perpendicular to the ab plane": 2.44, "along b": 2.63, "along a": 2.76}, "birefringence_at_long_wavelengths": 0.149, "birefringence_at_589_nm": 0.313, "abbe_number": null, "onset_of_direct_absorption_at_1_per_μm_eV": 2.27, "onset_above_band_gap_eV": 0.48, "onset_of_direct_absorption_at_10_per_μm_eV": 3.28, "direct_absorption_at_589_nm_per_μm": 0, "efficiency_of_an_ideal_solar_cell_0.5_μm_thick_by_direct_absorption_percent": 12.9}, "structure": {"cell": {"a": 8.139, "b": 14.071, "c": 9.26, "beta": 106.94}, "sites": [["Cs", "2a", 0, 0, 0], ["Cs", "4g", 0, 0.3316, 0], ["La", "4h", 0, 0.1663, 0.5], ["Np", "2d", 0, 0.5, 0.5], ["Te", "4i", 0.2375, 0, 0.6981], ["Te", "8j", 0.2303, 0.336, 0.6974]], "relaxed_in": "r²SCAN+rVV10", "starting_structure": "a calculated one from the Alexandria database"}, "ground_state": {"method": "r²SCAN+rVV10", "program": "dft", "energy_above_hull_meV_per_atom": 0, "magnetic_order": "ferromagnetic", "kind_of_order_is_decided_in_this_method": false}, "notes_on_the_results": {"notes": ["Every transition is moved up by 0.84 eV, which makes the least direct gap 2.21 eV, as in HSE06. The band gap in HSE06 is 1.79 eV, and without phonons nothing is absorbed between the two.", "The transition across r²SCAN+rVV10's least direct gap, at the zone-boundary point k = (0.5, 0.5, −0.5), is weak: its Kane energy 2|p|²/m is 0.20 eV, as a mean over polarisations. The first transition at that point whose mean Kane energy is 1 eV or more lies 1.07 eV higher.", "Some polarisation reaches 1 per μm at 2.24 eV, and at 2.36 eV all of them do, a spread of 0.13 eV. The first polarisation lies along a and the last perpendicular to the ab plane, 88° apart.", "Up to 9 eV, the mean ε₂, smoothed by 0.1 eV, has peaks of 6.0 at 4.2 eV and 8.2 at 6.1 eV.", "The mean index rises by 0.2313 from 656 to 486 nm, for an Abbe number of 7.0, which doesn't count, since the crystal absorbs at or near those wavelengths.", "Sunlight (AM1.5G) offers 19.8 mA/cm² above the band gap of 1.79 eV, of which a film 500 nm thick on a mirror, with no reflection at its front, absorbs 9.5 by direct transitions. With only the radiative loss of a perfect absorber with that gap, a film's efficiency would be 12.9%. With so indirect a gap a real film also absorbs with a phonon's help, as silicon does, and could be far more efficient.", "In a magnet one shift for all transitions is crude, and those within an ion's own shell, which colour many such crystals, are missing. With Np, spin–orbit coupling could lower the edge by anything from almost nothing to about 1.2 eV, and no value from this spectrum is corrected for that. If p, d or f levels of Np and Te form a band edge, spin–orbit coupling mixes them, which can brighten a weak or forbidden transition, though not one that parity forbids, and can shrink the spread between polarisations. r²SCAN+rVV10 misplaces the f levels of La and Np, so the transitions from or to them are unreliable.", "The remaining notes are on the crystal's structure and ground state.", "The magnetic order is undecided, since the lowest states are too close to rank with confidence. The spins lie 8.1 Å or more apart and hardly couple, so they would be paramagnetic at all but the lowest temperatures.", "The gap depends on the order: in r²SCAN+rVV10 and on the same k-points, another state, with opposed spins and no net moment, has a gap that is 0.13 eV wider."]}, "run_times": {"this_property": ["HSE06 single point with band energies (12 atoms, 18 k-points, bands at 5 k-points, spin-polarised): 28 min on 16 vCPUs (Intel Xeon).", "HSE06 single point with band energies (12 atoms, 18 k-points, bands at 5 k-points, spin-polarised): 5.8 min on 32 vCPUs (Intel Xeon).", "PBEsol+U single point, 3 runs (12 atoms, 6 k-points, spin-polarised): 26 s to 3.3 min each on 4 vCPUs (Intel Xeon), summing to 4.7 min.", "PBEsol+U search for the lowest filling of the orbitals (12 atoms, 6 k-points, spin-polarised, light settings): 4.0 min on 4 vCPUs (Intel Xeon).", "r²SCAN+rVV10 single point with independent-particle optics, 2 runs (12 atoms, 96 k-points, spin-polarised): 3.5 min (1 k-point for the optics, 58 empty bands) and 32 min (120 empty bands, k·p interpolation between the k-points) on 16 vCPUs (Intel Xeon).", "Together these used 20 vCPU-hours."]}}